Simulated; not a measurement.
{"formula": "BaCuMg2S4", "space_group": "Cmcm", "property": "plasma frequency and Fermi velocity", "method": {"name": "r²SCAN", "program": "The DFT code and BoltzTraP2 26.3.1", "known_error": "In our tests on 28 metals, its plasma frequencies missed the measured ones by 13% in the median and were mostly too high, most of all in the magnets Fe and FeSn, at 1.7 and 2.6 times the measured."}, "notes": ["BoltzTraP2 interpolated the bands from 795 irreducible k-points. The sums over the Fermi surface are at 300 K, without spin–orbit coupling. The plasma frequency is Drude's, unscreened. All electrons are taken to have one mean free path λ, which isn't calculated. Correlations that make electrons heavier are left out."], "structure": {"cell": {"a": 3.828, "b": 13.15, "c": 13.149}, "sites": [["Ba", "4c", 0, 0.1159, 0.25], ["Cu", "4c", 0, 0.841, 0.25], ["Mg", "8f", 0, 0.3742, 0.0512], ["S", "4a", 0, 0, 0], ["S", "4c", 0, 0.4308, 0.25], ["S", "8f", 0, 0.2565, 0.6077]], "relaxed_in": "r²SCAN", "starting_structure": "a calculated one from the Alexandria database"}, "values": {"plasma_frequency_eV": 1.74, "rms_fermi_velocity_1e5_m_per_s": 2.12, "resistivity_times_mean_free_path_1e-16_ohm_m2": 36.3, "lowest_plasma_frequency_eV": 0.83, "highest_plasma_frequency_eV": 2.49, "resistivity_times_mean_free_path_along_best_axis_1e-16_ohm_m2": 18.0, "resistivity_times_mean_free_path_along_worst_axis_1e-16_ohm_m2": 134}, "ground_state": {"method": "r²SCAN", "program": "dft", "energy_above_hull_meV_per_atom": 103, "magnetic_order": "none"}, "notes_on_the_results": {"notes": ["The plasma frequency is 2.49 eV along a, 1.49 along c and 0.83 along b, with a root mean square of 1.74. On their own k-mesh, these sums have 0.53 states per eV and atom at the Fermi level.", "The resistivity times λ is 18.0 × 10⁻¹⁶ Ω m² along a, 50.5 along c and 134 along b, with a harmonic mean of 36.3."]}, "run_times": {"this_property": ["r²SCAN single point with band energies, 7 runs (16 atoms, 180 k-points): from 16 s (bands at 54 k-points) to 36 s (bands at 795 k-points) on 16 vCPUs (AMD EPYC), summing to 3.0 min.", "BoltzTraP2, band interpolation and Boltzmann transport, 4 runs (16 atoms, 7 bands): from 2 s (54 irreducible k-points) to 4 s (795 irreducible k-points) on 4 vCPUs (AMD EPYC), summing to 12 s.", "Together these used 49 vCPU-minutes."]}}